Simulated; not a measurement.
{"formula": "RbAu", "space_group": "Pm-3m", "property": "refractive index and optical absorption", "method": {"name": "r²SCAN by independent particles, moved to HSE06's gap, without excitons, local fields, phonons or spin–orbit coupling", "program": "dft", "known_error": "In our tests on 54 crystals with direct gaps over 1.2 eV, it missed the refractive index measured below the gap by 3% on average, while Abbe numbers were about a quarter too high, and absorption near the edge was often only half the measured."}, "notes": ["The remaining notes are on the crystal's structure and ground state.", "A real form can lie above another if it is made at high pressure or temperature. DFT can also misrank two forms, as r²SCAN puts rutile above anatase, and hcp Co above bcc.", "In an intermetallic compound, boride, carbide or silicide of a transition metal, the gap in r²SCAN can be too wide as well as too narrow."], "caution": "Some of these results are doubtful; see the notes after them.", "structure": {"cell": {"a": 4.098}, "sites": [["Rb", "1a", 0, 0, 0], ["Au", "1b", 0.5, 0.5, 0.5]], "relaxed_in": "r²SCAN", "starting_structure": "a measured one from the Crystallography Open Database"}, "values": {"refractive_index_at_long_wavelengths": 2.53, "electronic_permittivity": 6.42, "refractive_index_at_589_nm": 3.35, "abbe_number": null, "onset_of_direct_absorption_at_1_per_μm_eV": 1.83, "onset_above_band_gap_eV": 1.52, "onset_of_direct_absorption_at_10_per_μm_eV": 2.14, "direct_absorption_at_589_nm_per_μm": 8.5, "efficiency_of_an_ideal_solar_cell_0.5_μm_thick_by_direct_absorption_percent": 1.0}, "ground_state": {"method": "r²SCAN", "program": "dft", "energy_above_hull_meV_per_atom": 24, "magnetic_order": "none"}, "notes_on_the_results": {"notes": ["Every transition is moved down by 0.11 eV, which makes the least direct gap 1.81 eV, as in HSE06. The band gap in HSE06 is 0.31 eV, and without phonons nothing is absorbed between the two.", "The transition across r²SCAN's least direct gap, at R, is allowed: its Kane energy 2|p|²/m is 12.94 eV, as a mean over polarisations. That is summed over the 3 transitions within about 0.03 eV of the lowest.", "Up to 9 eV, the mean ε₂, smoothed, has peaks of 11 at 3.4 eV and 2.6 at 8.2 eV.", "Light of 589 nm lies above the direct gap, so the index there is the real part of a complex one, which we haven't tested and which can change fast with the wavelength. The index rises by 0.0676 from 656 to 486 nm, for an Abbe number of 34.8, which doesn't count, since the crystal absorbs at or near those wavelengths.", "Sunlight (AM1.5G) offers 68.8 mA/cm² above the band gap of 0.31 eV, of which a film 500 nm thick on a mirror, with no reflection at its front, absorbs 18.5 by direct transitions. With only the radiative loss of a perfect absorber with that gap, a film's efficiency would be 1.0%. With so indirect a gap a real film also absorbs with a phonon's help, as silicon does, and could be far more efficient.", "Spin–orbit coupling, which is left out, narrows the least direct gap by 0.46 eV, and may move the onsets by as much. The absorption at 589 nm could then be much stronger. A solar cell's efficiency could be far from this one.", "The onsets share the error of HSE06's gap. In our tests on 27 semiconductors to which it gave under 1 eV, HSE06 missed the measured gap by 0.2 eV on average.", "The remaining notes are on the crystal's structure and ground state.", "The crystal lies 24 meV per atom above another structure of this formula, one from Alexandria in space group Cmcm."]}, "run_times": {"this_property": ["HSE06 single point (2 atoms, 256 k-points): 4 s on 16 vCPUs (AMD EPYC).", "r²SCAN single point with independent-particle optics, 2 runs (2 atoms, 256 k-points): 3 s (1 k-point for the optics, 5 empty bands) and 6 s (13 empty bands) on 4 vCPUs (AMD EPYC).", "Together these used 1.7 vCPU-minutes."]}}